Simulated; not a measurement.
{"formula": "ZnTe", "space_group": "P6_3mc", "property": "electric field gradients and quadrupole couplings", "method": {"name": "r²SCAN+rVV10", "program": "dft", "known_error": "In our tests on 74 crystals, 83 quadrupole couplings of various elements lay typically 10% from the measured ones, and within 25% four times in five, though small ones can be far off."}, "notes": ["The gradients are for atoms at rest. Vzz is the tensor's principal value of largest size. A coupling is the size of eQVzz/h, for the isotope's tabulated quadrupole moment Q (Stone, IAEA, INDC(NDS)-0833, 2021).", "Spin–orbit coupling is left out, which can move the gradients at and beside Te. In our tests it moved some heavy elements' by next to nothing, and Bi's in Bi₂Se₃ by over half.", "The remaining notes are on the crystal's structure and ground state.", "A real form can lie above another if it is made at high pressure or temperature. DFT can also misrank two forms, as r²SCAN puts rutile above anatase, and hcp Co above bcc.", "The gap in r²SCAN+rVV10 is typically 20 to 30% too narrow, by our tests.", "With spin–orbit coupling a gap in r²SCAN+rVV10 is usually too narrow, so it needn't be nearer the real one than the gap without."], "values": {"sites": {"Zn": {"Vzz_1e21_V_per_m2": 0.015, "asymmetry": 0.0, "Vzz_axis": "along c (towards a neighbouring Te)", "isotope": "67Zn", "quadrupole_coupling_size_MHz": 0.043, "highest_NQR_line_MHz": 0.013}, "Te": {"Vzz_1e21_V_per_m2": 1.5, "asymmetry": 0.0}}}, "structure": {"cell": {"a": 4.288, "c": 7.066}, "sites": [["Zn", "2b", "1/3", "2/3", 0], ["Te", "2b", "1/3", "2/3", 0.3732]], "relaxed_in": "r²SCAN+rVV10", "starting_structure": "a measured one from the Crystallography Open Database"}, "ground_state": {"method": "r²SCAN+rVV10", "program": "dft", "energy_above_hull_meV_per_atom": 6, "magnetic_order": "none"}, "notes_on_the_results": {"notes": ["The remaining notes are on the crystal's structure and ground state.", "The crystal lies 6 meV per atom above another structure of this formula, a measured one (COD 1523214) in space group F-43m."]}, "run_times": {"this_property": ["r²SCAN+rVV10 single point with electric field gradients (4 atoms, 486 k-points): 11 s on 4 vCPUs (AMD EPYC)."]}}